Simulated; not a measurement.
{"formula": "LaPdPt4", "space_group": "P-6m2", "property": "electric field gradients and quadrupole couplings", "method": {"name": "r²SCAN", "program": "our DFT code", "known_error": "These runs use's own PAW data, which differ from the ground state's."}, "notes": ["The gradients are for atoms at rest. Vzz is the tensor's principal value of largest size. A coupling is the size of eQVzz/h, for the isotope's tabulated quadrupole moment Q (Stone, IAEA, INDC(NDS)-0833, 2021). A site's number counts its element's sites in the structure's order.", "Spin–orbit coupling is left out, which can move the gradients at and beside Pt. In our tests it moved some heavy elements' by next to nothing, and Bi's in Bi₂Se₃ by over half."], "caution": "Some of these results are doubtful; see the notes after them.", "structure": {"cell": {"a": 5.393, "c": 4.427}, "sites": [["La", "1a", 0, 0, 0], ["Pd", "1c", "1/3", "2/3", 0], ["Pt", "1e", "2/3", "1/3", 0], ["Pt", "3k", 0.4996, 0.5004, 0.5]], "relaxed_in": "r²SCAN", "starting_structure": "a guess, made by putting other elements into another crystal's structure, and relaxing or resizing it with learned potentials"}, "values": {"sites": {"La": {"Vzz_1e21_V_per_m2": 12.4, "asymmetry": 0.0, "isotope": "139La", "quadrupole_coupling_size_MHz": 61.8, "highest_NQR_line_MHz": 13.3}, "Pd": {"Vzz_1e21_V_per_m2": -7.12, "asymmetry": 0.0, "isotope": "105Pd", "quadrupole_coupling_size_MHz": 114, "highest_NQR_line_MHz": 34.1}, "Pt1": {"Vzz_1e21_V_per_m2": -14.7, "asymmetry": 0.0, "Vzz_axis": "along c"}, "Pt2": {"Vzz_1e21_V_per_m2": -18.3, "asymmetry": 0.91, "Vzz_axis": "at right angles to c"}}}, "ground_state": {"method": "r²SCAN", "program": "our DFT code", "energy_above_hull_meV_per_atom": 0, "magnetic_order": "none"}, "notes_on_the_results": {"notes": ["By Löwdin's projections in our DFT code, Pt1's d orbitals hold 8.97 electrons, and dxy + dx²−y² − (dxz + dyz)/2 − dz² is +0.21, with z along the axis of Vzz; Pt2's d orbitals hold 8.97 electrons, and dxy + dx²−y² − (dxz + dyz)/2 − dz² is +0.16, with z along the axis of Vzz. These counts move charge from anions to cations, so they compare only between sites with like neighbours, and to about 0.03 electron. A positive imbalance makes Vzz more positive, but uneven p orbitals, which aren't counted, often outweigh it.", "The gradient at Pd, Pt1 and Pt2 is what is left of large parts that cancel. In our repeats of gradients over 0.3 × 10²¹ V/m² that passed our other checks, our DFT code's and VASP's sizes differed by over a quarter at 3 of 36 sites of Pd.", "At La and Pd, a coarser mesh of k-points may change the gradient by up to a quarter, or by 0.04 × 10²¹ V/m² where it is small.", "We haven't compared a gradient at Pt1 and Pt2 with measurement, so the known error doesn't cover it.", "Where the asymmetry is near 1, Vzz's sign and axis say little."]}, "run_times": {"this_property": ["Our DFT code, r²SCAN single point with electric field gradients (6 atoms, 4,275 k-points): 43 s on 4 vCPUs (Intel Xeon).", "Our DFT code, r²SCAN single point with electric field gradients on a coarser k-mesh as a check (6 atoms, 2,160 k-points): 44 s on 4 vCPUs (Intel Xeon).", "Our DFT code, r²SCAN single point (6 atoms, 891 k-points): 23 s on 4 vCPUs (AMD EPYC).", "Together these used 7.3 vCPU-minutes."]}}